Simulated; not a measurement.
{"formula": "CuMgO2", "space_group": "I4_1/amd", "property": "refractive index and optical absorption", "method": {"name": "r²SCAN by independent particles, moved to HSE06's gap, without excitons, local fields, phonons or spin–orbit coupling", "program": "dft", "known_error": "We have no test on magnets, and in our tests on 54 other crystals with direct gaps over 1.2 eV, it missed the refractive index measured below the gap by 3% on average."}, "notes": ["The onsets share the error of HSE06's gap. In our tests on nine magnetic oxides of copper, HSE06's gap was always wider than the measured one, by 1.4 eV on average.", "The remaining notes are on the crystal's structure and ground state.", "r²SCAN can choose the wrong magnetic order, or give one to a crystal that really has none."], "caution": "Some of these results are doubtful; see the notes after them.", "values": {"refractive_index_at_long_wavelengths": 2.31, "electronic_permittivity": 5.31, "refractive_index_at_589_nm": 2.49, "refractive_index_at_589_nm_by_polarisation": {"across c": 2.75, "along c": 1.87}, "birefringence_at_long_wavelengths": 0.677, "birefringence_at_589_nm": 0.882, "abbe_number": 8.0, "onset_of_direct_absorption_at_1_per_μm_eV": 3.14, "onset_above_band_gap_eV": 0.09, "onset_of_direct_absorption_at_10_per_μm_eV": 3.33, "direct_absorption_at_589_nm_per_μm": 0, "efficiency_of_an_ideal_solar_cell_0.5_μm_thick_by_direct_absorption_percent": 3.3}, "structure": {"origin_choice": 2, "cell": {"a": 4.013, "c": 9.468}, "sites": [["Cu", "4a", 0, 0.75, 0.125], ["Mg", "4b", 0, 0.25, 0.375], ["O", "8e", 0, 0.25, 0.1423]], "relaxed_in": "r²SCAN", "starting_structure": "a calculated one from the Alexandria database"}, "ground_state": {"method": "r²SCAN", "program": "dft", "energy_above_hull_meV_per_atom": 67, "magnetic_order": "antiferromagnetic"}, "notes_on_the_results": {"notes": ["Every transition is moved up by 2.36 eV, which makes the least direct gap 3.06 eV, as in HSE06. That is also its band gap, to within 0.02 eV.", "The transition across r²SCAN's least direct gap is forbidden or nearly so: its Kane energy 2|p|²/m is under 0.01 eV. No transition at that point up to 3.0 eV higher has a mean Kane energy of 1 eV.", "The polarisations' onsets lie close together: their spread, from where one reaches 1 per μm to where all do, is 0.07 eV.", "Up to 10 eV, the mean ε₂, smoothed, has peaks of 12 at 4.0 eV and 2.4 at 7.0 eV.", "Sunlight (AM1.5G) offers 1.6 mA/cm² above the band gap of 3.05 eV, of which a film 500 nm thick on a mirror, with no reflection at its front, absorbs 1.3. With only the radiative loss of a perfect absorber with that gap, a film's efficiency would be 3.3%. That is as uncertain as the absorption near the edge.", "The shift exceeds the gap that it corrects, so the strength of the absorption near the edge is uncertain. Where that absorption is strong, the index is uncertain too, even at long wavelengths. In a magnet one shift for all transitions is crude, and those within an ion's own shell, which colour many such crystals, are missing.", "The order of its spins splits polarisations that the given structure makes alike, so the spread of the onsets is unsure, and the birefringence may owe something to that order.", "The remaining notes are on the crystal's structure and ground state.", "Another structure of this formula, one from the Materials Project in space group Cmme, lies 29 meV per atom below the crystal.", "Without a U, the gap in r²SCAN of a compound with moments on an open d shell can be several times too narrow."]}, "run_times": {"this_property": ["HSE06 single point with band energies (16 atoms, 48 k-points, bands at 7 k-points, spin-polarised): 43 s on 16 vCPUs (AMD EPYC).", "r²SCAN single point with independent-particle optics, 2 runs (16 atoms, 240 k-points, spin-polarised): 30 s (1 k-point for the optics, 20 empty bands) and 11 min (39 empty bands) on 16 vCPUs (AMD EPYC).", "Together these used 3.2 vCPU-hours."]}}